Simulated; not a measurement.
{"formula": "CrZn2Ga", "space_group": "P4/mmm", "property": "magnetocrystalline anisotropy and orbital moments", "method": {"name": "r²SCAN with spin–orbit coupling, in the projected form, by second variation, summed by tetrahedra", "program": "dft", "known_error": "On 20 ferromagnetic metals in our tests, given their measured structures and orders, it had the measured easy direction for 16 and the anisotropy constant within a factor of two for 10, but another order can reverse its sign. r²SCAN has no unique form for spins that can tilt. On 60 random magnets with small cells, in the DFT code but with smearing, older PAW data and coarser k-meshes, the spin–orbit part in its multicollinear form, which we trust less, differed from the projected form's by a median of 21%, and had the other sign for 6. In the projected form, second variation came within 10% of self-consistent runs for 56 of the 58 of those that had both."}, "notes": ["In the calculated order, spins are opposed in half of the Cr–Cr pairs at 3.83 Å and in all at 3.91 Å. The real crystal's pattern can be another.", "The anisotropy is for 0 K, and includes the dipolar energy. We haven't tested the orbital moments against measurements.", "The remaining notes are on the crystal's structure and ground state.", "r²SCAN puts the magnetic metals Cr, Fe and Co too low in energy beside many of their compounds, so one that has been made can seem unstable, most of all where that element is among its competing phases.", "r²SCAN can give a metal moments that are too large, or that the real one lacks, and can choose the wrong order."], "caution": "Some of these results are doubtful; see the notes after them.", "structure": {"cell": {"a": 3.828, "c": 3.908}, "sites": [["Cr", "1a", 0, 0, 0], ["Zn", "2e", 0, 0.5, 0.5], ["Ga", "1c", 0.5, 0.5, 0]], "relaxed_in": "r²SCAN", "starting_structure": "a calculated one from the Alexandria database"}, "values": {"anisotropy_constant_MJ_per_m3": 0.11, "anisotropy_energy_meV_per_magnetic_atom": 0.038, "easy_axis": "a", "hard_axis": "c", "direction_is_clear_of_the_k_point_error": true, "orbital_moments_μB": {"spins along a": {"Cr": -0.018}, "spins along b": {"Cr": -0.016}}}, "ground_state": {"method": "r²SCAN", "program": "dft", "energy_above_hull_meV_per_atom": 37, "magnetic_order": "antiferromagnetic"}, "notes_on_the_results": {"notes": ["Spin–orbit coupling is added to the collinear state by second variation. In r²SCAN the spin moments within atomic spheres are Cr ±3.24 μB.", "The easiest direction is a. Spins along b cost 0.0381 meV per magnetic atom more, and along c, the hardest, 0.0442. The barrier between the first two is K = 0.107 MJ/m³, to within about 0.008 from the k-points and how they are summed. The order has less symmetry than the crystal, and this is for the domain whose spins are reversed by the shortest step along b and kept by that along a.", "In meV per magnetic atom, the energy along b less that along a is made of −0.002 from spin–orbit coupling in second variation with smearing, +0.000 from removing the smearing and +0.041 from the dipolar fields between the atoms (without a sample's shape). Half the change in each element's spin–orbit energy is Cr −0.002, Zn −0.013, Ga +0.013. That splits what two elements cause together equally between them, and would add up to the first part if second order were exact.", "Orbital moments are means over a site's atoms, projected on orthogonalised (Löwdin) atomic orbitals, in second variation, and positive where parallel to the atom's spin.", "The elements' parts nearly cancel, so second variation may be far off a self-consistent result.", "The dipolar part is summed over the spin density of the run without spin–orbit coupling. It leaves out each atom's field on itself, taking an atom to be all the points that lie nearest to it. With touching spheres as the atoms, it would be +0.040 meV per magnetic atom, in place of +0.041.", "In its projected form, r²SCAN sees the spin density only along the direction that is being tested, so a tilt of the spins away from that direction has no exchange field.", "The finest k-mesh has 3,456 points. The directions' energies are summed on it by tetrahedra, which have no smearing but converge more slowly with the k-mesh. The density, the spin and orbital moments and the elements' shares have a Gaussian smearing of 0.1 eV. The PAW data and the cutoff, of 528 eV, are the defaults of the DFT code.", "The remaining notes are on the crystal's structure and ground state.", "In its magnetic order, a distortion strains the crystal by up to 0.3%, which is averaged out in the structure that is given."]}, "run_times": {"this_property": ["r²SCAN single point (8 atoms, 432 k-points, spin-polarised): 22 s on 4 vCPUs (Intel Xeon).", "NumPy and SciPy, dipolar sum over the spin density: 4 s on 4 vCPUs (Intel Xeon).", "r²SCAN single point with force-theorem magnetic anisotropy, continued from the converged state (8 atoms, 432 k-points, 3,456-point k-mesh for the non-self-consistent bands, spin-polarised): 6.4 min on 4 vCPUs (Intel Xeon).", "Together these used 27 vCPU-minutes."]}}